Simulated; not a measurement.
{"formula": "C14H13N5O2S", "space_group": "P-1", "property": "refractive index and optical absorption", "method": {"name": "r²SCAN+rVV10 by independent particles, moved to HSE06's gap, without excitons, local fields, phonons or spin–orbit coupling", "program": "dft", "known_error": "In our tests on three crystals of molecules or rare-gas atoms the refractive index was 6 to 9% too high, partly because their relaxed cells are denser than the measured ones."}, "notes": ["Local fields, which are strong in a molecule or a molecular ion, would lower the index most along its bonds, and can halve the birefringence, though they hardly changed a carbonate's.", "The onsets rest on HSE06's gap, which is too narrow in such crystals, and leave out excitons, which lower a real edge and so take back much of that error, or reverse it. In our two tests, that gap lay 0.3 and 0.4 eV above the measured edge of absorption.", "Coordinates of k are in the reciprocal axes of the conventional cell."], "caution": "The crystal's structure or ground state is in some doubt; see the notes after the results.", "structure": {"cell": {"a": 7.653, "b": 8.767, "c": 11.33, "alpha": 68.47, "beta": 85.52, "gamma": 73.81}, "sites": [["C", "2i", 0.0077, 0.2596, 0.351], ["C", "2i", 0.0427, 0.7934, 0.8332], ["C", "2i", 0.0821, 0.0476, 0.2097], ["C", "2i", 0.0819, 0.6868, 0.7638], ["C", "2i", 0.138, 0.1011, 0.3963], ["C", "2i", 0.1738, 0.9952, 0.3248], ["C", "2i", 0.2265, 0.0577, 0.5197], ["C", "2i", 0.253, 0.1322, 0.6907], ["C", "2i", 0.2706, 0.214, 0.9044], ["C", "2i", 0.3599, 0.5068, 0.3746], ["C", "2i", 0.421, 0.874, 0.7011], ["C", "2i", 0.4628, 0.2884, 0.2623], ["C", "2i", 0.4663, 0.3426, 0.364], ["C", "2i", 0.4653, 0.2221, 0.9074], ["H", "2i", 0.0217, 0.6606, 0.5925], ["H", "2i", 0.1063, 0.9666, 0.1542], ["H", "2i", 0.1847, 0.5667, 0.7989], ["H", "2i", 0.1827, 0.2935, 0.9525], ["H", "2i", 0.2674, 0.5816, 0.2927], ["H", "2i", 0.2725, 0.8726, 0.3599], ["H", "2i", 0.2802, 0.4841, 0.4607], ["H", "2i", 0.2567, 0.085, 0.9496], ["H", "2i", 0.3839, 0.3574, 0.1749], ["H", "2i", 0.45, 0.5811, 0.3806], ["H", "2i", 0.4754, 0.3531, 0.8674], ["H", "2i", 0.4471, 0.8506, 0.1453], ["H", "2i", 0.484, 0.8324, -0.0057], ["O", "2i", 0.1277, 0.8371, 0.0065], ["O", "2i", 0.2207, 0.5824, 1.0014], ["N", "2i", 0.1378, 0.7339, 0.9555], ["N", "2i", 0.1794, 0.17, 0.5755], ["N", "2i", 0.3519, 0.9073, 0.5795], ["N", "2i", 0.371, 0.9895, 0.7573], ["N", "2i", 0.4216, 0.7743, 0.5401], ["S", "2i", 0.1657, 0.2976, 0.7473]], "relaxed_in": "r²SCAN+rVV10", "starting_structure": "a measured one from the Crystallography Open Database"}, "values": {"refractive_index_at_long_wavelengths": 1.91, "electronic_permittivity": 3.63, "refractive_index_at_589_nm": 2.08, "refractive_index_at_589_nm_by_polarisation": {"at 32° from a": 1.58, "at 31° from b": 2.24, "at 48° from c": 2.34}, "birefringence_at_long_wavelengths": 0.545, "birefringence_at_589_nm": 0.768, "abbe_number": null, "onset_of_direct_absorption_at_1_per_μm_eV": 2.31, "onset_above_band_gap_eV": 0.03, "onset_of_direct_absorption_at_10_per_μm_eV": 2.37, "direct_absorption_at_589_nm_per_μm": 0, "efficiency_of_an_ideal_solar_cell_0.5_μm_thick_by_direct_absorption_percent": 11.8}, "ground_state": {"method": "r²SCAN+rVV10", "program": "dft", "energy_above_hull_meV_per_atom": 316, "magnetic_order": "none"}, "notes_on_the_results": {"notes": ["Every transition is moved up by 0.73 eV, which makes the least direct gap 2.31 eV, as in HSE06. The band gap in HSE06 is 2.28 eV, and without phonons nothing is absorbed between the two.", "The transition across r²SCAN+rVV10's least direct gap, at a point near k = (−0.37, 0.3, 0.38), is weak: its Kane energy 2|p|²/m is 0.10 eV, as a mean over polarisations. The first transition at that point whose mean Kane energy is 1 eV or more lies 1.82 eV higher. But absorption is strong just above that gap, so the transition across the least direct gap doesn't describe the edge.", "The polarisations' onsets lie close together: their spread, from where one reaches 1 per μm to where all do, is 0.06 eV.", "Up to 9 eV, the mean ε₂, smoothed by 0.1 eV, has 7 peaks, of which the lowest in energy and the most prominent are 1.1 at 2.4 eV, 2.8 at 4.0 eV, 4.1 at 4.6 eV and 2.8 at 6.4 eV.", "The mean index rises by 0.0611 from 656 to 486 nm, for an Abbe number of 17.7, which doesn't count, since the crystal absorbs at or near those wavelengths.", "Sunlight (AM1.5G) offers 9.3 mA/cm² above the band gap of 2.28 eV, of which a film 500 nm thick on a mirror, with no reflection at its front, absorbs 6.5. With only the radiative loss of a perfect absorber with that gap, a film's efficiency would be 11.8%.", "The remaining notes are on the crystal's structure and ground state.", "In our tests on crystals of molecules, so narrow a gap in r²SCAN+rVV10 was typically 25 to 40% narrower than HSE06's, which may itself be too narrow."]}, "run_times": {"this_property": ["HSE06 single point with band energies (70 atoms, 18 k-points, bands at 9 k-points): 89 s on 32 vCPUs (Intel Xeon).", "r²SCAN+rVV10 single point with independent-particle optics (70 atoms, 32 k-points, 278 bands, k·p interpolation between the k-points): 2.1 min on 16 vCPUs (Intel Xeon).", "r²SCAN+rVV10 single point with independent-particle optics (70 atoms, 32 k-points, 1 k-point for the optics, 90 empty bands): 66 s on 16 vCPUs (Intel Xeon).", "Together these used 99 vCPU-minutes."]}}